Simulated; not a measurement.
{"formula": "CsLuFeO3", "space_group": "Cmcm", "property": "orbital make-up of the electronic states", "method": {"name": "r²SCAN+U (U = 2.5 eV on Fe), with Löwdin's projections of the states", "program": "our DFT code", "known_error": "In our tests on eleven compounds of Cr to Ni, VASP's U, which acts on other orbitals than our DFT code's, gave the d states 1 to 9 points more of the valence edge, in one made the lowest empty state another band's, and moved the d states' centre up by up to 0.4 eV and the anion's p down by up to 0.6 in the five where those were compared, while another choice of orbitals often changes a share by 10 to 60% of itself."}, "notes": ["Our DFT code projects the states on free atoms' orbitals, made orthogonal by Löwdin's method, and our own script averages over energy, so counts and shares are approximate.", "A shell's centre is the mean energy of the middle 80% of its filled states, over all its element's atoms, and its marks are the means around their 10% and 90% points. Its count includes its share of the bonds, so a formally empty shell has one too.", "What a shell has below the lowest energy that is counted, as in the 2s bands of N, O and F, is left out, so its count can be short.", "Energies are from the valence-band top, and states are counted down to −12 eV, or −17 for Cs 5p. A shell may have gaps between its marks, so its centre is a mean and needn't be a level. Weight in a distant band can pull a mark far out, and the centre too.", "The U lowers the filled states of the shell that it acts on and raises the empty ones, so these figures depend on its size.", "The shares of the highest filled and the lowest empty state are means over any states that are degenerate with them. Those within 0.3 eV can differ, since a flatter band nearby can outweigh that state.", "The rest of the states lies in shells that aren't named, such as most elements' outer s, or in no orbital, as between the atoms. At the lowest empty state it is so large that the named shells are a poor description. Most metals' empty p shells aren't projected on, so their neighbours' counts and shares take in part of that weight.", "The empty d shell of Cs isn't projected on, so the other atoms' shares take in part of that weight.", "The d shell of Lu is wide enough to take in part of the neighbours' states, so its weight in the filled states can be too high.", "r²SCAN puts Lu's filled 4f levels too high, so their centre is too shallow.", "These states are calculated without spin–orbit coupling, which would split Cs 5p and Lu 4f.", "The remaining notes are on the crystal's structure and ground state.", "In our tests on oxides, the gap in r²SCAN with a U missed measured ones by 0.5 eV on average, and was about as often too wide as too narrow.", "r²SCAN+U can choose the wrong magnetic order, or give one to a crystal that really has none."], "caution": "The crystal's structure or ground state is in some doubt; see the notes after the results.", "structure": {"cell": {"a": 3.516, "b": 13.501, "c": 8.985}, "sites": [["Cs", "4c", 0, 0.2708, 0.25], ["Lu", "4a", 0, 0, 0], ["Fe", "4c", 0, 0.5398, 0.25], ["O", "4c", 0, 0.9632, 0.25], ["O", "8f", 0, 0.4001, 0.5511]], "relaxed_in": "r²SCAN+U (U = 2.5 eV on Fe)", "starting_structure": "a calculated one from the Open Quantum Materials Database"}, "values": {"filled_shells": {"Cs 5p": {"electrons_per_atom": 5.9, "centre_eV": -9.09, "lower_mark_eV": -9.9, "upper_mark_eV": -8.1}, "Lu 5d": {"electrons_per_atom": 1.3, "centre_eV": -4.12, "lower_mark_eV": -6.3, "upper_mark_eV": -2.3}, "Lu 4f": {"electrons_per_atom": 14.0, "centre_eV": -3.57, "lower_mark_eV": -3.9, "upper_mark_eV": -3.1}, "Fe 3d": {"electrons_per_atom": 6.2, "centre_eV": -4.18, "lower_mark_eV": -6.1, "upper_mark_eV": -0.7}, "O 2p": {"electrons_per_atom": 5.1, "centre_eV": -3.57, "lower_mark_eV": -5.6, "upper_mark_eV": -1.7}}, "shares_within_0.3_eV_of_the_valence_band_top_percent": {"Fe 3d": 69, "O 2p": 26, "Lu 5d": 2, "Lu 4f": 1, "the rest": 2}, "shares_within_0.3_eV_of_the_conduction_band_bottom_percent": {"Fe 3d": 74, "Lu 5d": 7, "O 2p": 6, "the rest": 12}, "shares_of_the_highest_filled_state_percent": {"Fe 3d": 67, "O 2p": 31, "Lu 4f": 2, "the rest": 1}, "shares_of_the_lowest_empty_state_percent": {"Fe 3d": 35, "O 2p": 4, "Lu 5d": 1, "the rest": 60}}, "ground_state": {"method": "r²SCAN+U", "program": "our DFT code", "energy_above_hull_meV_per_atom": 180, "magnetic_order": "antiferromagnetic"}, "notes_on_the_results": {"notes": ["The highest energy at which Cs 5p holds most of the states is −7.96 eV, and the next band begins 1.55 eV above that.", "The remaining notes are on the crystal's structure and ground state.", "Started from a learned potential's guess instead, DFT relaxes the crystal into another form, with space group Cmcm and 18.13 Å³ per atom, which is 61 meV per atom lower, and which the energy above the hull doesn't count.", "The electrons with a U may settle in several states, and this is the lowest that a search found in this cell."]}, "run_times": {"this_property": ["Our DFT code, r²SCAN+U single point with density of states (24 atoms, 48 k-points, 448-point k-mesh for the density of states, spin-polarised): 54 s on 16 vCPUs (AMD EPYC)."]}}